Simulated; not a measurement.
{"formula": "NaCl", "space_group": "Fm-3m", "property": "the band gap in LAK, TASK, mTASK or HLE17, semilocal stand-ins for a hybrid", "method": {"name": "a meta-GGA made for gaps, starting from the crystal as relaxed in r²SCAN", "program": "VASP 6.6.1", "settings": {"functional": "TASK"}, "run_in": "TASK", "in_general": "Each meta-GGA is self-consistent on the ground state's structure and magnetic order, without spin–orbit coupling. In our tests against measured gaps, mean errors for s–p semiconductors and wide-gap insulators were: TASK +0.1 and −0.5 eV, mTASK +0.4 and +0.5, LAK −0.2 and −2.4, HLE17 −0.3 and −1.7, and r²SCAN −0.6 and −2.5. All were low for oxides with empty d shells, and TASK averaged −0.7 in oxides and fluorides. VASP gives the levels, and our own scripts find the band edges. Any check in GPAW calls Libxc through a wrapper of our own for LAK and HLE17, and makes some of its PAW files afresh."}, "values": {"band_gap_in_TASK_in_eV": 8.76, "excess_of_the_least_direct_gap_over_the_band_gap_in_TASK_in_eV": 0}, "structure": {"cell": {"a": 5.606}, "sites": [["Na", "4a", 0, 0, 0], ["Cl", "4b", 0.5, 0.5, 0.5]], "relaxed_in": "r²SCAN", "starting_structure": "a measured one from the Crystallography Open Database"}, "notes_on_the_results": {"notes": ["Band gap in TASK, by VASP, on the structure that r²SCAN gave: 8.76 eV, direct, at Γ.", "Band gap in r²SCAN itself, by our DFT code in the ground state: 5.97 eV, direct, at Γ."]}, "run_times": {"this_calculation": ["VASP, TASK ground state and band-edge search (2 atoms, 6×6×6 k-mesh): 13 s on 16 vCPUs (Intel Xeon)."]}}